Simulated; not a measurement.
{"step": "CH3CH* → CH3* + CH*", "face": "CoSi(100)", "about": "Part of a network of reactions for the thermal atomic layer deposition of CoSi on itself. The slab was cut from the crystal at rev-vdW-DF2's lattice (a = 4.419 Å), and is 7.5 Å thick, with its lowest 50% of atoms held and Co and Si outermost. In rev-vdW-DF2 it had the lowest surface energy, by only 1 to 3%, of 29 endings of 6 low-index faces that aren't polar, each in its smallest cell, at chemical potentials midway between those of the film's equilibria with its two neighbouring solids. In rev-vdW-DF2's tests of this slab with Cl, CO and an adatom, a finer k-mesh than the energies' moved an energy of adsorption by up to 0.008 eV (0.5%), a wider cell (where the site was the same) by 0.005 eV (0.3%), and more held layers by 0.01 eV (0.7%), where the percentages are of those energies' mean size. The clean slab has no moment in rev-vdW-DF2, but r²SCAN+rVV10 has a magnetic state that is 20 meV an atom lower, which isn't used.", "method": "Plane-wave PAW DFT in our DFT code. rev-vdW-DF2 made the structures and vibrations, from starts that learned potentials proposed, and r²SCAN+rVV10, optB88-vdW and RPBE are single points on those structures. optB88-vdW is close kin to rev-vdW-DF2, so their agreement shows little, and RPBE has no dispersion, so it binds large fragments too weakly. A star marks what is adsorbed. Each fragment is alone in its cell on a clean face, where a film that grows is crowded and rough. Energies are electronic, with no zero-point energy unless they say so. The slab is Co48Si48, with its lowest 48 atoms held, in a cell of 1.17 nm² by 25 Å, with a dipole correction. Its k-mesh is 2×2 shifted for structures and 3×3 for energies, which are extrapolated from a Gaussian smearing of 0.2 eV. Each energy had a search for lower electronic states. rev-vdW-DF2's also tested for a magnet, and the other methods have spin only where it found one. Wavenumbers are with the slab held still, so by the reduced mass the stretch of a bond to one of its atoms is too low, by up to about half where that atom is much the lighter. Reactants and products are each at their lowest found, and apart, from runs that aren't among those timed here. Atoms count as bonded within 1.22 times the sum of their covalent radii plus 0.1 Å, and hollows of different stacking aren't told apart.", "search": "The learned potential PET-MAD began 18 scans and 40 guesses with the bonds half made, and refined the lowest, which it also tried at 24 other places. Another learned potential climbed from 32 copies of the lowest tops. DFT tried 2 of the lowest paths, and a lower one may exist. Moves between sites and conformers are taken to be faster than the step. One calculator jumped between all these structures, which is the likely cause of any warning on its trajectory's energy.", "known_errors": ["Against 15 barriers of small molecules on Ru, Rh, Ir and NiAl, derived from measurements (three are those of functionals that match molecular beams, one of them RPBE), the mean absolute error was 0.41 eV (46% of the mean size) in rev-vdW-DF2, 0.50 (55%) in r²SCAN+rVV10, 0.35 (39%) in optB88-vdW and 0.16 (18%) in RPBE. On average rev-vdW-DF2 put the 7 from the gas 0.56 eV (77%) too low, the 5 splittings on the surface 0.29 eV (31%) too low and the 3 recombinations 0.28 eV (22%) too high. In rev-vdW-DF2, 29 differences between them of over 0.2 eV (0.87 on average) were 58% off, and 86% had the right sign. So rev-vdW-DF2 missed our pass mark (0.2 eV and 25%, with differences under 50% off and 85% right in sign). RPBE met it. Trends between faces are barely tested. No measured case had a halogen, a precursor or a large ligand, or was on Mo or a silicide.", "A random 162 steps were searched again on PET-MAD alone, about three times as hard and from another seed. In rev-vdW-DF2 its top was over 0.1 eV lower (about 14% of a typical barrier) in 24, and that much higher in 11. Only 10 of the lower ones were converged saddles that lead to the products, and those were at most 0.5 eV lower.", "As a test of the program alone, VASP made r²SCAN+rVV10 single points on the same structures for 1099 steps of smaller fragments without spin. Its barriers differed from our DFT code's by a mean 0.004 eV (0.6% of their mean size), and by at most 0.03."], "outcome": "The top is a saddle that was converged on DFT's forces, with a negative curvature along its mode. DFT relaxations from its two sides gave the structures before and after it. Those could stop at 0.05 eV/Å, so either may be a shelf and no true minimum.", "top_above_the_reactants_eV": {"rev-vdW-DF2": 1.16, "r²SCAN+rVV10": 1.24, "optB88-vdW": 1.15, "RPBE": 1.24, "range": "0.09 eV, 8% of their mean size (0.09 eV without RPBE)"}, "reaction_energy_eV": {"rev-vdW-DF2": 0.14, "r²SCAN+rVV10": 0.03, "optB88-vdW": 0.12, "RPBE": 0.24, "range": "0.21 eV, 158% of their mean size (0.11 eV without RPBE)", "signs": "too near zero to tell"}, "rates": {"about": "By transition-state theory, at kT/h over the highest in free energy of the top and the two sides, with no tunnelling, diffusion or count of equivalent paths. Where two fragments meet, a constant is per site, and is to be multiplied by both coverages. The adsorbate's atoms vibrate harmonically on a rigid slab, with imaginary modes and those under 50 cm⁻¹ raised to that, which understates the entropy of what is loosely bound.", "°C": [200, 300, 400], "forward": {"rev-vdW-DF2_zero_point_change_to_the_top_eV": -0.06, "rev-vdW-DF2_prefactor_over_the_top_at_300_°C_per_s": "2.1e+13", "log10_rate_constant_per_s": {"rev-vdW-DF2": [1.5, 3.6, 5.1], "r²SCAN+rVV10": [0.7, 2.9, 4.6], "optB88-vdW": [1.6, 3.7, 5.2], "RPBE": [0.7, 3.0, 4.6], "range": [0.9, 0.8, 0.6], "range_without_RPBE": [0.9, 0.8, 0.6]}}, "backward": {"rev-vdW-DF2_zero_point_change_to_the_top_eV": 0.0, "rev-vdW-DF2_prefactor_over_the_top_at_300_°C_per_s": "1.3e+13", "log10_rate_constant_per_s": {"rev-vdW-DF2": [2.2, 4.1, 5.5], "r²SCAN+rVV10": [0.2, 2.5, 4.1], "optB88-vdW": [2.1, 4.1, 5.5], "RPBE": [2.5, 4.4, 5.7], "range": [2.3, 1.9, 1.6], "range_without_RPBE": [2.0, 1.6, 1.4]}}}, "in_rev-vdW-DF2": {"apart": {"CH3CH*": "C to 1 Co and 1 Si; C to 1 Co; H to 1 Co", "CH3*": "C to 1 Co and 1 Si; H to 1 Co", "CH*": "C to 2 Co and 2 Si"}, "along_the_path": {"before": {"eV_against_the_top_on_the_structures_mesh": -1.11, "parting_C1–C3_Å": 1.48, "bonded": "C to 1 Co and 1 Si; C to 1 Co; H to 1 Co"}, "top": {"eV_against_the_top_on_the_structures_mesh": 0.0, "parting_C1–C3_Å": 2.03, "bonded": "C to 1 Co and 2 Si; C to 1 Co"}, "after": {"eV_against_the_top_on_the_structures_mesh": -0.68, "parting_C1–C3_Å": 2.89, "bonded": "C to 2 Co and 2 Si; C to 1 Co"}}, "at_the_top": {"bonds_to_the_slab_Å": {"C1–Si(s)": [1.85, 2.11], "C1–Co(s)": [1.88], "C3–Co(s)": [2.1]}, "own_bonds_Å": {"C1–H2": 1.09, "C3–H4": 1.1, "C3–H5": 1.1, "C3–H6": 1.09}, "bader_charge_e": -1.21, "bader_charges_e": {"C1": -1.2, "H2": 0.08, "C3": -0.17, "H4": 0.04, "H5": 0.02, "H6": 0.02}, "work_function_eV": {"clean": 4.79, "with_it": 4.54}, "d_band_centre_of_the_bonded_atoms_when_clean_eV": -1.05, "largest_move_of_a_slab_atom_Å": 0.28, "wavenumbers_cm-1": "511i 117 174 196 369 547 564 695 799 823 977 1152 1375 1397 2920 3018 3050 3076", "structure_Å": "C1 0.00 0.00 0.99; H2 -0.49 -0.55 1.80; C3 1.61 0.47 2.14; H4 2.67 0.70 1.97; H5 1.12 1.37 2.54; H6 1.52 -0.38 2.82; Si(s) -0.07 -1.33 -0.64; Si(s) -0.73 1.44 0.09; Co(s) 1.64 0.11 0.07"}}, "run_times": ["a search for a fragment's poses with the learned potential PET-MAD (102 atoms): 283 s on 16 vCPUs (AMD EPYC).", "a search for a step's saddles with the learned potential PET-MAD (102 atoms): 516 s on 16 vCPUs (AMD EPYC).", "rev-vdW-DF2 search for a saddle and its ends in our DFT code, with the learned potential PET-MAD choosing the steps (102 atoms): 787 s on 16 vCPUs (AMD EPYC).", "rev-vdW-DF2 relaxation of a slab in our DFT code (96 atoms): 26 s on 16 vCPUs (AMD EPYC).", "rev-vdW-DF2 single point on a slab in our DFT code, with a search for lower electronic states, 3 runs (96 to 102 atoms): 18 to 692 s each on 16 vCPUs (AMD EPYC).", "r²SCAN+rVV10 single point on a slab in our DFT code, with a search for lower electronic states, 2 runs (96 to 102 atoms): 173 to 263 s each on 16 vCPUs (AMD EPYC).", "optB88-vdW single point on a slab in our DFT code, with a search for lower electronic states, 2 runs (96 to 102 atoms): 42 to 78 s each on 16 vCPUs (AMD EPYC, Intel Xeon).", "RPBE single point on a slab in our DFT code, with a search for lower electronic states, 2 runs (96 to 102 atoms): 36 to 96 s each on 16 vCPUs (AMD EPYC).", "searches for saddles and their ends with a learned potential, and not DFT (102 atoms): 36 s on one shared H100.", "rev-vdW-DF2 force constants of an adsorbate by finite differences in our DFT code (102 atoms): 878 s on 16 vCPUs (AMD EPYC)."]}